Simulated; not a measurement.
{"formula": "V2RhPd6", "space_group": "C2/m", "property": "altermagnetism and spin splitting", "method": {"name": "r²SCAN", "program": "dft", "known_error": "Its classing of a given order agreed with a second analysis for all 137 antiferromagnets in our tests, so it is as sure as the calculated order and structure."}, "notes": ["The remaining notes are on the crystal's structure and ground state.", "r²SCAN can give a metal moments that are too large, or that the real one lacks, and can choose the wrong order."], "structure": {"cell": {"a": 11.739, "b": 3.789, "c": 6.15, "beta": 108.39}, "sites": [["V", "4i", 0.4444, 0, 0.68], ["Rh", "2a", 0, 0, 0], ["Pd", "4i", 0.1049, 0, 0.6619], ["Pd", "4i", 0.2176, 0, 0.3359], ["Pd", "4i", 0.3357, 0, 1]], "relaxed_in": "r²SCAN", "starting_structure": "a calculated one from the Alexandria database"}, "values": {"is_altermagnet": false, "largest_spin_moment_within_a_sphere_μB": 1.44}, "ground_state": {"method": "r²SCAN", "program": "dft", "energy_above_hull_meV_per_atom": 41, "magnetic_order": "antiferromagnetic"}, "notes_on_the_results": {"notes": ["In the calculated order, spins are parallel out to 2.90 Å, and opposed in all of the V–V pairs at 3.74 Å and in all at 3.79 Å. The real crystal's pattern can be another.", "It isn't an altermagnet, since a translation takes one spin's atoms to the other's, which makes the two spins' bands the same at every k-point. None of the orders that were searched is one."]}}